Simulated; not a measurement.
{"material": "amorphous Si₇₉Al₂₁ oxide", "nominal_atomic_percent": {"Al": 7.25, "O": 65.46, "Si": 27.29}, "how_its_cells_were_made": "The learned potential PET-MAD-S 1.6 cooled 6 melts of about 100 atoms (starting temperature 3900 to 4400 K) at 86 to 97 K/ps, with its pressure corrected to DFT's, to 45% of their starting temperature, and then to 300 K in a few ps. VASP, in r²SCAN+rVV10 without spin, then relaxed each glass's atoms and volume at 0 K. Springs kept the hot anions from pairing. So fast a quench leaves more disorder than a real glass has, and the composition may really crystallise or unmix.", "cell": "Number 6 of 6. One cell's values scatter about the glass's.", "atoms_in_the_cell": {"Al": 8, "O": 68, "Si": 28}, "structure": {"method": "A learned potential's quench, last relaxed in r²SCAN+rVV10 by our DFT code.", "cubic_cell_side_angstrom": 11.393, "positions_angstrom": {"Al": [[5.24, 4.99, 10.47], [5.07, 6.79, 8.43], [6.77, 9.23, 7.75], [11.06, 9.66, 10.35], [9.3, 3.28, 3.82], [1.67, 8.52, 0.33], [4.45, 4.28, 4.98], [9.72, 0.64, 3.76]], "O": [[0.2, 4.67, 5.64], [10.37, 2.09, 4.68], [6.1, 10.56, 8.57], [5.16, 4.97, 8.63], [2.14, 5.01, 1.98], [9.36, 9.08, 4.71], [10.18, 6.85, 1.0], [3.55, 0.12, 7.24], [9.13, 2.16, 7.04], [10.03, 6.64, 4.99], [8.28, 2.22, 0.02], [10.68, 3.0, 0.47], [6.28, 0.78, 10.74], [4.14, 9.65, 2.86], [5.78, 7.84, 7.03], [5.17, 7.73, 1.44], [3.98, 0.02, 9.81], [0.09, 3.1, 9.31], [0.88, 6.35, 3.8], [9.27, 2.01, 2.51], [10.18, 9.37, 7.27], [7.48, 8.16, 8.89], [2.22, 1.72, 8.82], [3.46, 7.3, 8.41], [1.47, 7.61, 1.7], [5.36, 6.9, 10.27], [3.86, 5.0, 0.05], [6.83, 1.28, 6.11], [10.97, 11.12, 3.0], [2.72, 4.37, 4.89], [6.19, 2.21, 1.57], [5.15, 3.47, 3.63], [8.43, 7.4, 2.9], [3.14, 8.93, 6.39], [3.0, 11.02, 4.76], [2.14, 6.38, 6.37], [10.2, 4.64, 3.35], [10.05, 0.02, 5.75], [3.42, 7.0, 3.27], [3.26, 8.48, 11.12], [3.62, 2.82, 1.58], [5.6, 9.55, 10.92], [4.6, 3.36, 6.43], [4.78, 2.21, 8.65], [6.2, 3.59, 10.72], [9.53, 6.85, 9.85], [8.08, 0.1, 4.09], [7.91, 7.88, 0.24], [7.62, 7.2, 5.44], [8.02, 3.4, 4.99], [5.6, 7.99, 4.16], [9.63, 9.35, 1.65], [0.41, 10.46, 9.05], [0.35, 1.82, 7.01], [0.53, 10.02, 0.54], [1.13, 10.54, 6.53], [7.72, 10.16, 6.39], [1.79, 3.39, 11.3], [1.04, 8.23, 7.8], [10.08, 0.38, 0.63], [0.39, 7.96, 10.57], [4.54, 0.9, 3.05], [0.12, 5.28, 10.74], [5.61, 10.69, 4.85], [6.96, 3.45, 7.55], [9.38, 9.47, 10.19], [1.85, 3.96, 7.47], [5.28, 5.75, 5.53]], "Si": [[10.39, 1.59, 6.24], [3.65, 1.03, 8.59], [0.3, 3.68, 10.81], [7.71, 2.64, 6.38], [10.7, 10.56, 1.54], [2.88, 4.07, 0.89], [11.03, 5.54, 4.39], [10.76, 6.67, 10.88], [6.0, 7.14, 5.47], [9.58, 1.91, 0.88], [4.32, 10.93, 3.84], [9.37, 9.96, 6.04], [4.57, 8.07, 2.91], [9.0, 7.87, 1.46], [2.0, 6.46, 2.67], [8.51, 8.12, 10.1], [5.34, 3.48, 7.8], [6.66, 2.21, 0.02], [8.84, 7.55, 4.46], [7.0, 11.34, 5.25], [2.73, 10.51, 6.26], [5.52, 10.92, 10.03], [4.88, 2.39, 2.5], [0.36, 9.67, 7.66], [4.83, 8.17, 11.29], [2.46, 7.68, 7.23], [1.14, 2.69, 8.15], [1.77, 4.83, 6.08]]}}, "density": {"method": "The volume that VASP's r²SCAN+rVV10 gave after the learned potential's quench.", "known_error": "It was 4% from the measured density (root mean square) in 45 oxide glasses and dense films.", "g_per_cm3": 2.35}, "thermal_conductivity": {"method": "Calculated by the harmonic theory of Allen and Feldman, in r²SCAN+rVV10 without spin, by our plane-wave PAW DFT code. That relaxed the cell's atoms again at its volume, to 0.003 eV/Å, and found its force constants by perturbation theory, at 500 eV and Γ. They were interpolated to 4×4×4 wavevectors, with the long-ranged forces of the Born charges. A mode's diffusivity sums its couplings to the others by the heat flux, and we gave that sum's delta function a Gaussian's standard deviation of 1.4 meV, which is four spacings of the lower half of the modes. The modes have Bose–Einstein statistics, and the structure is frozen at every temperature. Anharmonicity, the long free paths of sound waves, any electrons' heat and a film's interfaces are left out.", "known_error": "It usually reads low, and it failed its check on films. For about 55 bulk oxide glasses at room temperature, it gave a median 0.8 of the measured value, and 0.65 to 1.1 for eight in ten. About a quarter of those were measured as diffusivities, which we multiplied by our own heat capacities. For 19 oxide and nitride films the median was 0.8 too, but that range was 0.5 to 1.6, and it predicted the changes between one laboratory's films no better than assuming none. In–Zn and In–Ga–Zn oxides read 0.45 to 0.75, and no oxide of Hf or Zr could be checked. Other temperatures are nearly unchecked, and the cold values can be much lower still, as Si₃N₄'s was at 100 K.", "at_300_k_w_per_m_k": 0.966, "along_x_y_and_z_at_300_k_w_per_m_k": [0.917, 1.06, 0.916], "by_temperature_w_per_m_k": {"100 K": 0.47, "150 K": 0.659, "200 K": 0.794, "250 K": 0.892, "300 K": 0.966, "400 K": 1.07, "500 K": 1.13, "600 K": 1.17}}, "dielectric_response": {"method": "Perturbation theory in r²SCAN+rVV10 by our DFT code, on a shifted 2×2×2 mesh, with the ions' part from the harmonic modes at Γ. One soft mode can dominate that part in a cell.", "known_error": "These weren't themselves checked against measurements. In 356 oxide cells both constants were a median 2% above those of a method in VASP, whose static constant erred by about 25% against measured oxides. That one was 1.6 to 1.8 times too high for five of nine films with much La or Zr, and only 0.4 to 0.6 of the four highest measured constants, those of Nb₂O₅, SrTa₂O₆, LaLuO₃ and a bismuth borate.", "electronic_dielectric_constant": 2.24, "static_dielectric_constant": 4.37, "mean_born_charges_e": {"Al": 2.65, "O": -1.63, "Si": 3.21}}, "run_times": ["r²SCAN+rVV10 relaxation, perturbation theory with a field and Allen–Feldman sums in our DFT code (104 atoms): 442 s on 16 vCPUs (AMD EPYC)."]}